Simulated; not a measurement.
{"formula": "SrSiO3", "space_group": "Pna2_1", "property": "orbital make-up of the electronic states", "method": {"name": "r²SCAN, with Löwdin's projections of the states", "program": "our DFT code", "known_error": "In our tests on 61 crystals, our DFT code and VASP agreed within 0.05 eV on a centre and 1 point on a share nine times in ten, but another choice of orbitals often changes a share by 10 to 60% of itself, and typically moves a centre by 0.1 eV, or by 0.3 for an early metal's d and 0.7 for a metal's p."}, "notes": ["Our DFT code projects the states on free atoms' orbitals, made orthogonal by Löwdin's method, and our own script averages over energy, so counts and shares are approximate.", "A shell's centre is the mean energy of the middle 80% of its filled states, over all its element's atoms, and its marks are the means around their 10% and 90% points. Its count includes its share of the bonds, so a formally empty shell has one too.", "What a shell has below the lowest energy that is counted, as in the 2s bands of N, O and F, is left out, so its count can be short.", "Energies are from the valence-band top, and states are counted down to −12 eV. A shell may have gaps between its marks, so its centre is a mean and needn't be a level. Weight in a distant band can pull a mark far out, and the centre too.", "The shares of the highest filled and the lowest empty state are means over any states that are degenerate with them. Those within 0.3 eV can differ, since a flatter band nearby can outweigh that state.", "The empty d shell of Sr is projected on for the shares, and not for the counts.", "The d shell of Sr is wide enough to take in part of the neighbours' states, so its weight in the filled states can be too high.", "The remaining notes are on the crystal's structure and ground state.", "The gap in r²SCAN is typically 20 to 30% too narrow, by our tests."], "caution": "Some of these results are doubtful; see the notes after them.", "structure": {"cell": {"a": 6.445, "b": 11.327, "c": 4.688}, "sites": [["Sr", "4a", 0.0908, 0.1326, 0], ["Si", "4a", 0.1404, 0.4682, 0.0655], ["O", "4a", 0.0793, 0.5028, 0.3993], ["O", "4a", 0.1659, 0.0527, 0.4878], ["O", "4a", 0.2066, 0.3327, 0.037]], "relaxed_in": "r²SCAN", "starting_structure": "a calculated one from the Alexandria database"}, "values": {"filled_shells": {"Si 3p": {"electrons_per_atom": 0.9, "centre_eV": -3.72, "lower_mark_eV": -6.7, "upper_mark_eV": -1.3}, "O 2p": {"electrons_per_atom": 5.2, "centre_eV": -1.93, "lower_mark_eV": -5.1, "upper_mark_eV": -0.2}}, "shares_within_0.3_eV_of_the_valence_band_top_percent": {"O 2p": 94, "Sr 4d": 3, "the rest": 2}, "shares_within_0.3_eV_of_the_conduction_band_bottom_percent": {"O 2p": 2, "Sr 4d": 2, "Si 3p": 1, "the rest": 96}, "shares_of_the_highest_filled_state_percent": {"O 2p": 97, "Sr 4d": 1, "the rest": 2}, "shares_of_the_lowest_empty_state_percent": {"Sr 4d": 1, "Si 3p": 1, "the rest": 98}}, "ground_state": {"method": "r²SCAN", "program": "our DFT code", "energy_above_hull_meV_per_atom": 75, "magnetic_order": "none"}, "notes_on_the_results": {"notes": ["The rest of the states lies in shells that aren't named, such as most elements' outer s, or in no orbital, as between the atoms. At the conduction-band bottom it is so large that the named shells are a poor description. Most metals' empty p shells aren't projected on, so their neighbours' counts and shares take in part of that weight.", "The remaining notes are on the crystal's structure and ground state.", "The crystal lies 75 meV per atom above another structure of this formula, a measured one (COD 2006166) in space group C2/c."]}, "run_times": {"this_property": ["Our DFT code, r²SCAN single point with density of states, 2 runs (20 atoms, 72 k-points, 540-point k-mesh for the density of states): 45 to 54 s each on 16 vCPUs (AMD EPYC).", "Of these, the runs added for the analysis of the shells (methods run: r²SCAN) used 14 vCPU-minutes.", "Of these, the runs added for the analysis of the band edges (methods run: r²SCAN) used 12 vCPU-minutes.", "A calculation may also rest on runs that weren't added for it."]}}